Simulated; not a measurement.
{"formula": "Ag6TaVS8", "space_group": "P-4m2", "property": "dielectric response", "method": {"name": "r²SCAN perturbation theory for the field, and r²SCAN+rVV10 finite displacements for the vibrations, at 0 K", "program": "dft", "known_error": "In our tests against measurements, in r²SCAN, electronic permittivities under 5, in transition metals' compounds, were typically 10% off (4 crystals), and static ones under 20 were 4% off (85, mostly measured at room temperature)."}, "notes": ["In our tests on crystals that have gaps under 1.5 eV and no Pb or Bi, the electronic permittivity was up to 40% off.", "The indices and the reflectance, at normal incidence, hold well below the gap and above the vibrations, and the polarisability is by Clausius and Mossotti's relation. A single permittivity is a mean over directions, and the single index and the reflectance follow from the mean electronic permittivity. The principal indices are listed lowest first, and the birefringence is their spread.", "Tensors have x along a and y in the plane of a and b, and a Born tensor is that of the atom at its site's listed position, with a row for each direction of the field. An element's sites are numbered in the structure's order.", "The listed frequencies are harmonic, at Γ and transverse, with each degenerate set given once. Stability away from Γ wasn't calculated.", "The static permittivity is for a cell that keeps its shape, so it leaves out any part from a piezoelectric strain.", "The values leave out spin–orbit coupling.", "The remaining notes are on the crystal's structure and ground state.", "r²SCAN+rVV10 puts Cu's and Ag's filled d levels too high, so such a compound's gap is typically 0.6 to 1.1 eV too narrow, and can close."], "caution": "Some of these results are doubtful; see the notes after them.", "structure": {"cell": {"a": 8.437, "c": 5.973}, "sites": [["Ag", "1a", 0, 0, 0], ["Ag", "1b", 0.5, 0.5, 0], ["Ag", "4i", 0.2479, 0.2479, 0.5], ["Ta", "1c", 0.5, 0.5, 0.5], ["V", "1d", 0, 0, 0.5], ["S", "4j", 0.2159, 0, 0.2827], ["S", "4k", 0.2738, 0.5, 0.2752]], "relaxed_in": "r²SCAN+rVV10", "starting_structure": "a calculated one from the Open Quantum Materials Database"}, "values": {"static_permittivity": 5.4, "electronic_permittivity": 4.99, "ionic_permittivity": 0.41, "refractive_index": 2.23, "principal_refractive_indices": [2.232, 2.233, 2.233], "birefringence": 0.001, "reflectance_below_the_gap": 0.145, "electronic_polarisability_Å3_per_formula_unit": 57.9, "static_permittivity_tensor": [[5.39, 0, 0], [0, 5.39, 0], [0, 0, 5.42]], "electronic_permittivity_tensor": [[4.99, 0, 0], [0, 4.99, 0], [0, 0, 4.98]], "born_charges_e": [{"site": "Ag1", "mean": 0.32, "tensor": [[0.4, 0, 0], [0, 0.4, 0], [0, 0, 0.15]]}, {"site": "Ag2", "mean": 0.43, "tensor": [[0.5, 0, 0], [0, 0.5, 0], [0, 0, 0.29]]}, {"site": "Ag3", "mean": 0.37, "tensor": [[0.33, -0.12, 0.08], [-0.12, 0.33, -0.08], [0.07, -0.07, 0.44]]}, {"site": "Ta", "mean": 2.32, "tensor": [[2.36, 0, 0], [0, 2.36, 0], [0, 0, 2.26]]}, {"site": "V", "mean": 1.81, "tensor": [[1.78, 0, 0], [0, 1.78, 0], [0, 0, 1.89]]}, {"site": "S1", "mean": -0.7, "tensor": [[-1.25, 0, 0.79], [0, -0.12, 0], [0.84, 0, -0.72]]}, {"site": "S2", "mean": -0.89, "tensor": [[-1.35, 0, -0.65], [0, -0.45, 0], [-0.6, 0, -0.87]]}], "infrared_active_frequencies_cm-1": [36, 36, 39, 64, 94, 98, 106, 118, 128, 144, 150, 224, 242, 264, 264, 295, 298, 373, 374, 398, 401], "permittivity_that_each_adds": [0.01, 0.0, 0.0, 0.01, 0.0, 0.0, 0.0, 0.01, 0.0, 0.02, 0.04, 0.0, 0.0, 0.01, 0.02, 0.0, 0.0, 0.05, 0.12, 0.05, 0.07], "other_optical_frequencies_cm-1": [12, 36, 91, 117, 211, 242, 273, 273, 296, 298, 361, 396], "highest_polar_longitudinal_frequency_cm-1": 406}, "ground_state": {"method": "r²SCAN+rVV10", "program": "dft", "energy_above_hull_meV_per_atom": 46, "magnetic_order": "none"}, "notes_on_the_results": {"notes": ["The least direct gap is only 1.16 eV in r²SCAN+rVV10, whose gaps are usually too narrow, so the electronic permittivity and the figures that grow with it may be too large. In our tests r²SCAN's ε∞ was 7% above measurement in GaAs, but 29% in Cu₂O, whose band edge has d states.", "Of the 0.41 that the ions add to the mean permittivity, 0.12 comes from the vibration at 374 cm⁻¹ (kinetic energy 80% S and 18% Ta), 0.07 from that at 401 cm⁻¹ (54% V and 45% S) and 0.05 from that at 373 cm⁻¹ (80% S and 18% Ta). The polar vibrations' mean frequency, weighted by what each adds and taken over inverse squares, is 244 cm⁻¹. That leaves out those under 106 cm⁻¹, which together add only 0.02.", "The lowest optical vibration's kinetic energy is 86% Ag and 14% S, and the highest one's 54% V and 45% S.", "The lowest frequency is too near zero to tell whether the crystal would distort, since for such a vibration a real one under 20 cm⁻¹ can't be told from an imaginary one."]}, "run_times": {"this_property": ["r²SCAN+rVV10 finite-difference Γ-point phonons with their ground state (16 atoms, 54 k-points): 1.9 min on 16 vCPUs (AMD EPYC).", "r²SCAN DFPT permittivity and Born charges with their ground state (16 atoms, 54 k-points, further k-points of its own for the field's response): 21 s on 16 vCPUs (AMD EPYC).", "Together these used 36 vCPU-minutes."]}}